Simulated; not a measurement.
{"formula": "Sr3YMn2O8", "space_group": "Amm2", "property": "electric field gradients and quadrupole couplings", "method": {"name": "r²SCAN+U (U = 1.7 eV on Mn)", "program": "dft", "known_error": "In our tests on 74 crystals, none a known magnet or with a U, 83 quadrupole couplings lay typically 10% from the measured ones, but small ones can be far off, and in four salts with nearly degenerate d orbitals Fe's Mössbauer splittings were mostly 1.6 to 3 times too large."}, "notes": ["The gradients are those of the magnetic state, whose order, uneven filling of the orbitals or slight distortion can give a site a gradient or an asymmetry that the structure's symmetry forbids. An NQR line leaves out the hyperfine field of that order, which would split it.", "The remaining notes are on the crystal's structure and ground state.", "r²SCAN+U can choose the wrong magnetic order, or give one to a crystal that really has none."], "caution": "Some of these results are doubtful; see the notes after them.", "values": {"sites": null}, "structure": {"cell": {"a": 5.442, "b": 5.436, "c": 12.146}, "sites": [["Sr", "2a", 0, 0, 0], ["Sr", "2a", 0, 0, 0.2875], ["Sr", "2b", 0.5, 0, 0.4967], ["Y", "2b", 0.5, 0, 0.7766], ["Mn", "2a", 0, 0, 0.6428], ["Mn", "2b", 0.5, 0, 0.1421], ["O", "2a", 0, 0, 0.4859], ["O", "2a", 0, 0, 0.8031], ["O", "2b", 0.5, 0, 0.3002], ["O", "2b", 0.5, 0, 0.9659], ["O", "8f", 0.2589, 0.2429, 0.6481]], "relaxed_in": "r²SCAN+U (U = 1.7 eV on Mn)", "starting_structure": "a guess, made by putting other elements into another crystal's structure, and relaxing or resizing it with learned potentials"}, "ground_state": {"method": "r²SCAN+U", "program": "dft", "energy_above_hull_meV_per_atom": 26, "magnetic_order": "ferromagnetic", "kind_of_order_is_decided_in_this_method": false}, "notes_on_the_results": {"notes": ["The gradients are for atoms at rest. Vzz is the tensor's principal value of largest size, in 10²¹ V/m², and η its asymmetry. C_Q is the size of eQVzz/h, for ⁵⁵Mn, which has spin 5/2 and Q = +330 mb (Stone, IAEA, INDC(NDS)-0833, 2021). A site's number counts its element's sites in the structure's order. None is given as a value, since a gradient at Mn didn't settle.", "The gradient at Mn1 didn't settle, since its Vzz of about +0.75 changes by 0.28 on a coarser mesh of k-points.", "At Mn2, Vzz = +5.43 along c (towards a neighbouring O) and η = 0.13, so ⁵⁵Mn has C_Q = 43.3 MHz and its highest NQR line at 12.9 MHz. A coarser mesh of k-points changes it by 8%.", "By Löwdin's projections, Mn2's d orbitals hold 5.04 electrons, and dxy + dx²−y² − (dxz + dyz)/2 − dz² is +0.09, with z along the axis of Vzz. These counts move charge from anions to cations, so they compare only between sites with like neighbours, and to about 0.03 electron. A positive imbalance makes Vzz more positive, but uneven p orbitals, which aren't counted, often outweigh it.", "Vzz at other sites: Sr1 −3.63, Sr2 −3.26, Sr3 −4.81, Y −9.13, O1 +4.93, O2 −3.70, O3 +5.44, O4 +4.50, O5 +8.61.", "At another element's site that isn't called unsure, a coarser mesh of k-points may change the gradient by up to a quarter, or by 0.04 × 10²¹ V/m² where it is small.", "The remaining notes are on the crystal's structure and ground state.", "The magnetic order is undecided, since the lowest states are too close to rank with confidence.", "The electrons with a U may settle in several states, and this is the lowest that a search found in this cell.", "The crystal comes out as a metal with its U, which suits insulators: a U favours moments, and an order of charges or orbitals that would open a gap can be missed."]}, "run_times": {"this_property": ["r²SCAN+U single point with electric field gradients, 2 runs (14 atoms, spin-polarised): 57 s (480 k-points) and 89 s (1,152 k-points) on 16 vCPUs (AMD EPYC).", "r²SCAN+U single point (14 atoms, 480 k-points, spin-polarised): 55 s on 16 vCPUs (AMD EPYC).", "Together these used 54 vCPU-minutes."]}}